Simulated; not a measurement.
{"formula": "SrCa3Ag8", "space_group": "R3m", "property": "Bader charges", "method": {"name": "r²SCAN, with Bader's analysis of the density", "program": "our DFT code", "known_error": "In our tests on over 100 crystals, our DFT code's and VASP's mean charges of an element differed by 0.01 e in the median, and by about 0.3 e at most, in perchlorates, where our DFT code's match a calculation with all the electrons."}, "notes": ["A Bader charge is not an oxidation state: in a salt it's usually smaller, and in an alloy it also counts how the atoms share the space.", "Our own script averages the atoms' charges, and gives any maximum of the density on a bond between two like atoms of a non-metal or metalloid to those atoms.", "Electrons between the atoms, as in an electride, count as an atom's unless the density has a maximum there."], "structure": {"cell": {"a": 5.758, "c": 28.298}, "sites": [["Sr", "3a", 0, 0, 0], ["Ca", "3a", 0, 0, 0.1265], ["Ca", "3a", 0, 0, 0.4986], ["Ca", "3a", 0, 0, 0.6218], ["Ag", "3a", 0, 0, 0.3115], ["Ag", "3a", 0, 0, 0.812], ["Ag", "9b", 0.1667, 0.8333, 0.3965], ["Ag", "9b", 0.1673, 0.8327, 0.8942]], "relaxed_in": "r²SCAN", "starting_structure": "a calculated one from the Alexandria database"}, "values": {"mean_charges_e": {"Sr": 1.3, "Ca": 1.35, "Ag": -0.67}, "mean_basin_volumes_Å3": {"Sr": 20.0, "Ca": 15.6, "Ag": 25.5}}, "ground_state": {"method": "r²SCAN", "program": "our DFT code", "energy_above_hull_meV_per_atom": 53, "magnetic_order": "none"}, "run_times": {"this_property": ["Our DFT code, r²SCAN single point with Bader charges (12 atoms, 392 k-points): 63 s on 4 vCPUs (Intel Xeon)."]}}